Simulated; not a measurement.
{"formula": "Y2Ru3IrGe4", "space_group": "P-4m2", "property": "Mössbauer parameters", "of": {"nucleus": "193Ir"}, "method": {"name": "r²SCAN", "program": "dft", "known_error": "These runs use's own PAW data, which differ from the ground state's."}, "notes": ["Spin–orbit coupling is left out, which can move the gradients at and beside Ir. In our tests it moved some heavy elements' by next to nothing, and Bi's in Bi₂Se₃ by over half."], "values": {"sites": {"Ir": {"isomer_shift_mm_per_s": -0.49, "quadrupole_splitting_mm_per_s": 1.1, "Vzz_1e21_V_per_m2": 7.11, "asymmetry": 0, "Vzz_axis": "along c"}}}, "structure": {"cell": {"a": 4.216, "c": 9.902}, "sites": [["Y", "2g", 0, 0.5, 0.2468], ["Ru", "1a", 0, 0, 0], ["Ru", "1b", 0.5, 0.5, 0], ["Ru", "1c", 0.5, 0.5, 0.5], ["Ir", "1d", 0, 0, 0.5], ["Ge", "2g", 0, 0.5, 0.6238], ["Ge", "2g", 0, 0.5, 0.8809]], "relaxed_in": "r²SCAN", "starting_structure": "a guess, made by putting other elements into another crystal's structure, and relaxing or resizing it with learned potentials"}, "ground_state": {"method": "r²SCAN", "program": "dft", "energy_above_hull_meV_per_atom": 0, "magnetic_order": "none"}, "notes_on_the_results": {"notes": ["The parameters are for atoms at rest. Velocities are for the γ ray of 73 keV. The splitting has the sign of eQVzz, for the ground level's tabulated quadrupole moment Q of +751 mb (Stone, IAEA, INDC(NDS)-0833, 2021).", "By Löwdin's projections in the DFT code, Ir's d orbitals hold 8.11 electrons, and dxy + dx²−y² − (dxz + dyz)/2 − dz² is −0.15, with z along the axis of Vzz. These counts move charge from anions to cations, so they compare only between sites with like neighbours, and to about 0.03 electron. A positive imbalance makes Vzz more positive, but uneven p orbitals, which aren't counted, often outweigh it.", "The isomer shift is against Ir metal, from the density at the nucleus by a straight line that is fitted to the measured shifts of 7 sites. So few sites make the known error itself unsure, and five of them are complex ions, which we calculated in salts of our own choice."]}, "run_times": {"this_property": ["r²SCAN single point with electric field gradients (10 atoms, 2,250 k-points): 77 s on 4 vCPUs (AMD EPYC).", "r²SCAN single point with electric field gradients on a coarser k-mesh as a check (10 atoms, 1,152 k-points): 1.8 min on 4 vCPUs (Intel Xeon).", "r²SCAN single point (10 atoms, 486 k-points): 33 s on 4 vCPUs (AMD EPYC).", "Together these used 15 vCPU-minutes."]}}